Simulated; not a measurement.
{"formula": "Na6MnBr6Cl2", "space_group": "Fm-3m", "property": "magnetocrystalline anisotropy and orbital moments", "method": {"name": "r²SCAN with spin–orbit coupling, in the projected form, by second variation", "program": "dft", "known_error": "On insulators with first-row d³ or high-spin d⁵ ions in our tests, it missed the measured anisotropy by up to 0.35 meV per magnetic atom. On eight of those in the DFT code, second variation missed by up to 0.13 meV, which was half of that crystal's measured value, and gave the wrong sign for one with a tiny anisotropy. r²SCAN has no unique form for spins that can tilt. On 60 random magnets with small cells, in the DFT code but with older PAW data and coarser k-meshes, the spin–orbit part in its multicollinear form, which we trust less, differed from the projected form's by a median of 21%, and had the other sign for 6. In the projected form, second variation came within 10% of self-consistent runs for 56 of the 58 of those that had both."}, "notes": ["Spin–orbit coupling is added to the collinear state by second variation. In r²SCAN the spin moments within atomic spheres are Mn ±4.54 μB. This calculation leaves out the U, so its moments and gap differ from the ground state's. Without spin–orbit coupling, and on a rough k-mesh, the gap is about 3.5 eV.", "The anisotropy is for 0 K, and includes the dipolar energy. We haven't tested the orbital moments against measurements.", "The remaining notes are on the crystal's structure and ground state.", "In our tests on five chlorides and bromides, the gap in r²SCAN with a U was up to 1.5 eV too narrow.", "r²SCAN+U+rVV10 can choose the wrong magnetic order, or give one to a crystal that really has none."], "caution": "Some of these results are doubtful; see the notes after them.", "structure": {"cell": {"a": 11.532}, "sites": [["Na", "24d", 0, 0.25, 0.25], ["Mn", "4a", 0, 0, 0], ["Br", "24e", 0.2358, 0, 0], ["Cl", "8c", 0.25, 0.25, 0.25]], "relaxed_in": "r²SCAN+U+rVV10 (U = 1.7 eV on Mn)", "starting_structure": "a calculated one, made by putting other elements into a structure from the Materials Project or the Crystallography Open Database and relaxing it with the learned potential PET-OMat"}, "values": {"anisotropy_constant_MJ_per_m3": -0.0045, "anisotropy_energy_meV_per_magnetic_atom": -0.011, "easy_plane_at_right_angles_to": "c", "direction_is_clear_of_the_known_error": false, "orbital_moments_μB": {"spins along c": {"Mn": 0.012}, "spins along a": {"Mn": 0.012}}}, "ground_state": {"method": "r²SCAN+U+rVV10", "program": "dft", "energy_above_hull_meV_per_atom": 9, "magnetic_order": "antiferromagnetic"}, "notes_on_the_results": {"notes": ["In the calculated order, spins are opposed in 2/3 of the Mn–Mn pairs at 8.15 Å and in none at 11.53 Å. The real crystal's pattern can be another.", "The spins come out lying in the plane at right angles to c. Along c they cost 0.0107 meV per magnetic atom more, so K = −0.0045 MJ/m³. K is less than semilocal functionals usually miss by in an insulator, so which direction is easier isn't settled. The order has less symmetry than the crystal, and this is for the domain whose spins are reversed by the shortest step along [011] and kept by that along [110].", "In meV per magnetic atom, the energy along a less that along c is made of +0.0008 from spin–orbit coupling in second variation and −0.0115 from the dipolar fields between the atoms (without a sample's shape). Half the change in each element's spin–orbit energy is Na +0.0000, Mn −0.0001, Br +0.0008, Cl +0.0000. That splits what two elements cause together equally between them, and would add up to the first part if second order were exact.", "Orbital moments are means over a site's atoms, projected on orthogonalised (Löwdin) atomic orbitals, in second variation, and positive where parallel to the atom's spin.", "The dipolar part is summed over the spin density of the run without spin–orbit coupling. It leaves out each atom's field on itself, taking an atom to be all the points that lie nearest to it.", "In its projected form, r²SCAN sees the spin density only along the direction that is being tested, so a tilt of the spins away from that direction has no exchange field.", "The finest k-mesh has 144 points, with a smearing of 0.05 eV. The directions are compared by their free energies at that smearing. The PAW data and the cutoff, of 528 eV, are the defaults of the DFT code.", "The remaining notes are on the crystal's structure and ground state.", "The spins lie 8.2 Å or more apart and hardly couple, so they would be paramagnetic at all but the lowest temperatures."]}, "run_times": {"this_property": ["r²SCAN single point (30 atoms, 18 k-points, spin-polarised): 23 s on 8 vCPUs (Intel Xeon).", "NumPy and SciPy, dipolar sum over the spin density: 28 s on 8 vCPUs (Intel Xeon).", "r²SCAN single point with force-theorem magnetic anisotropy, continued from the converged state, 2 runs (30 atoms, 18 k-points, spin-polarised): 74 s and 4.1 min (144-point k-mesh for the non-self-consistent bands) on 8 vCPUs (Intel Xeon).", "Together these used 50 vCPU-minutes."]}}